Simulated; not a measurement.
{"formula": "Y2O3", "space_group": "Pnma", "property": "point defect", "of": {"defect": "Hf on Y's site", "site": ["Y", "4c", 0.2594, 0.25, 0.9492]}, "method": {"name": "HSE06 supercell at one k-point, with the atoms held where r²SCAN left them after a search in PBEsol, and corrected for its size", "program": "VASP 6.6.1, with our DFT code for the band gap and the permittivities, and pydefect 0.10.1 for the correction", "known_error": "Twenty donors' levels were 0.13 eV from measured ones on average, but the eight deeper than 0.1 eV were 0.3 off and the worst 1.2."}, "notes": ["Charges from +1 to −1 were calculated, in a supercell of 120 atoms whose images lie 11.6 Å apart. There, at one mean-value k-point, away from Γ, VASP relaxed eleven defect structures with PBEsol, and then, with r²SCAN, the best at each charge that the defect held. A relaxation stops, often at its first step in the second functional, once it is predicted to gain under 4 meV more in the first or 8 meV in the second, and that gain is counted. One that runs out of steps may have up to 50 meV left. The size correction (after Kumagai and Oba) uses a static permittivity of 20 to 31 by axis. Of two sites it is on the one that is lowest at a charge of +1, by 0.76 eV in PBEsol. Its other charges were started only there, and on another site its levels may differ.", "Only the nearest neighbours are listed, so longer bonds may be left out.", "The remaining notes are on the crystal's structure and ground state.", "The gap in r²SCAN is typically 20 to 30% too narrow, by our tests."], "caution": "Some of these results are doubtful; see the notes after them.", "structure": {"cell": {"a": 5.975, "b": 3.315, "c": 12.926}, "sites": [["Y", "4c", 0.1822, 0.25, 0.198], ["Y", "4c", 0.2594, 0.25, 0.9492], ["O", "4c", 0.0255, 0.25, 0.3916], ["O", "4c", 0.1287, 0.25, 0.7806], ["O", "4c", 0.3614, 0.25, 0.5631]], "relaxed_in": "r²SCAN", "starting_structure": "a calculated one from the Materials Cloud three-dimensional crystals database, as copied in the data set Massive Atomic Diversity"}, "values": {"host_band_gap_eV": 4.28, "stable_charges": [1, 0], "transition_levels": [{"charges": "+1/0", "above_valence_band_eV": 4.26, "below_conduction_band_eV": 0.02, "kind": "shallow donor"}]}, "ground_state": {"method": "r²SCAN", "program": "our DFT code", "energy_above_hull_meV_per_atom": 101, "magnetic_order": "none"}, "notes_on_the_results": {"notes": ["VASP then ran HSE06 on two of the defect's structures and on the perfect cell, with the atoms held. Those are the states that were stable in r²SCAN or might become so, with any other spin that lay lowest in PBEsol but that neither of the two could hold, and the hybrid hasn't tested any other charge. The valence-band top is the perfect cell's highest level, moved by r²SCAN's step from its k-point to the true top, and the gap of 4.3 eV is HSE06's by our DFT code.", "As the Fermi level rises through the gap, the defect's charge goes from +1 to 0. (+1/0) is shallow: no deeper state of its electron was found, and a hydrogen-like model with a calculated band mass of 0.68 free-electron masses binds it by roughly 0.016 eV. No negative state was found to be stable in the gap.", "Counting from the valence-band top, the study from r²SCAN's energies, in the same gap, has (+1/0) shallow, about 0.016 eV from the conduction-band bottom by a hydrogen-like model.", "At a charge of +1, it has 7 O at 2.08 to 2.64 Å, where Y had 7 O at 2.23 to 2.60 Å.", "In HSE06 some of the charge is in a band at a charge of 0, so that state is left out.", "Where Hf has a partly filled d or f shell, its levels are less sure, since its structures and spins come from semilocal functionals, and a hybrid too can misplace such a shell. At a charge of −1 the extra electrons spread widely from each of the search's usual starting structures that settled in PBEsol, whose conduction band lies too low. So four distorted starting structures were relaxed again at a k-point where that band lies 0.44 eV higher. None gave a settled structure with those electrons localised in the gap. A DX centre isn't ruled out.", "These further numbers aren't settled. A state at a charge of 0 isn't counted, since some of the charge is in a band. If it is counted, then by HSE06's own states, at +1 and 0, (+1/0) lies 0.16 eV inside the conduction band. The energy of so spread an electron depends on the cell. At its one k-point, the perfect crystal's lowest empty level lies 0.31 eV above the conduction-band bottom, and the electron gains up to 0.09 eV by exchange with itself.", "A shallow level's depth isn't the hybrid's own, since the model takes its mass and permittivity from the study in r²SCAN. HSE06 often makes so wide a gap too narrow, by a few tenths of an eV or, in the widest, by over 2 eV, so levels may lie further from one edge or both than is given, and one just inside the true gap may be missed.", "The remaining notes are on the crystal's structure and ground state.", "The crystal lies 101 meV per atom above another structure of this formula, a measured one (COD 1513300) in space group Ia-3."]}, "run_times": {"this_property": ["Our DFT code, r²SCAN single point (20 atoms, 36 k-points): 11 s on 4 vCPUs (AMD EPYC).", "Our DFT code, HSE06 single point with band energies (20 atoms, 24 k-points, bands at 2 k-points): 54 s on 16 vCPUs (AMD EPYC).", "Our DFT code, r²SCAN single point with band energies (20 atoms, 135 k-points, bands at 4 k-points): 18 s on 4 vCPUs (AMD EPYC).", "Our DFT code, r²SCAN DFPT Γ-point phonons, permittivity and Born charges with their ground state (20 atoms, 36 k-points, further k-points of its own for the field's response): 48 s on 16 vCPUs (AMD EPYC).", "pydefect, finite-size charge corrections, 13 runs: 2 to 3 s each on 4 vCPUs (AMD EPYC), summing to 31 s.", "Its runs, timed or not, include those on the perfect crystal, and the semilocal search for the defect's structures."]}}